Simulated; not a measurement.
{"formula": "Rb2Cd3Cl8", "space_group": "C2/m", "property": "effective masses", "method": {"name": "r²SCAN+rVV10 without spin–orbit coupling or phonons, as the bare bands' conductivity masses, averaged over each edge's carriers at 300 K", "program": "The DFT code and BoltzTraP2 26.3.1", "known_error": "We have no test on bands as narrow as its holes', whose masses depend strongly on the functional, and whose real carriers often hop as small polarons, while in our tests the electrons' masses of 12 semiconductors were 8% off HSE06's."}, "notes": ["A carrier's mass is the harmonic mean over directions.", "The distance to the next band is the least at one k-point, among the states within 0.1 eV of the edge.", "A density-of-states mass gives the effective density of states at 300 K, and can lie under the conductivity mass where a band isn't parabolic.", "Values are capped at 50 mₑ. A heavier mass is only rough, and the interpolation's noise can make it far too light.", "Coordinates of k are in the reciprocal axes of the conventional cell.", "The remaining notes are on the crystal's structure and ground state.", "The gap of a halide in r²SCAN+rVV10 is typically 25 to 35% too narrow, by our tests."], "values": {"electron_mass_mₑ": 0.47, "electron_masses_by_direction_mₑ": {"along b": 0.42, "along c": 0.48, "normal to the bc plane": 0.53}, "electron_density_of_states_mass_mₑ": 0.47, "effective_density_of_conduction_states_at_300_K_per_cm3": 8e+18, "conduction_bottom_at": "Γ", "distance_to_the_next_conduction_band_eV": 1.25, "hole_mass_mₑ": 14, "hole_masses_by_direction_mₑ": {"along b": 7.8, "along c": 12, "normal to the bc plane": "over 50"}, "hole_density_of_states_mass_mₑ": 11, "effective_density_of_valence_states_at_300_K_per_cm3": 9.2e+20, "valence_top_at": "zone-boundary point k = (0, 0, 0.5)", "distance_to_the_next_valence_band_eV": 0.07}, "structure": {"cell": {"a": 15.538, "b": 7.809, "c": 6.774, "beta": 107.77}, "sites": [["Rb", "4i", 0.2641, 0, 0.8301], ["Cd", "2a", 0, 0, 0], ["Cd", "4h", 0, 0.2595, 0.5], ["Cl", "4i", 0.0979, 0, 0.4015], ["Cl", "4i", 0.3909, 0, 0.5401], ["Cl", "8j", 0.0963, 0.2323, 0.8898]], "relaxed_in": "r²SCAN+rVV10", "starting_structure": "a calculated one from the Open Quantum Materials Database"}, "ground_state": {"method": "r²SCAN+rVV10", "program": "dft", "energy_above_hull_meV_per_atom": 34, "magnetic_order": "none"}, "notes_on_the_results": {"notes": ["Holes, whose edge lies at the zone-boundary point k = (0, 0, 0.5): 7.77 mₑ along b, 11.7 along c and 330 normal to the bc plane, with a harmonic mean of 13.8. Their density-of-states mass, with all bands and valleys, is 11.1 mₑ. At the edge's own wavevector, the next band lies 0.20 eV lower. Among the states within 0.1 eV of the edge, that vertical distance falls to about 0.07 eV."]}, "run_times": {"this_property": ["r²SCAN+rVV10 single point with band energies, 6 runs (13 atoms, 30 k-points): from 9 s (bands at 44 k-points) to 30 s (bands at 320 k-points) on 16 vCPUs (Intel Xeon), summing to 1.8 min.", "BoltzTraP2, band interpolation and Boltzmann transport (13 atoms, 10 bands, 471 irreducible k-points): 15 s on 4 vCPUs (AMD EPYC).", "Together these used 30 vCPU-minutes."]}}